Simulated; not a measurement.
{"formula": "Ba2TiSi2O8", "space_group": "P4bm", "property": "a calculation that gave no result", "of": {"calculation": "a switching path"}, "method": {"name": "a switching path, for the crystal as relaxed in r²SCAN", "program": "The DFT code for the ground state"}, "notes": ["The remaining notes are on the crystal's structure and ground state.", "In a wide-gap oxide of Ti, V, Nb, Ta, Mo or W, the gap in r²SCAN is typically 0 to 15% below the measured edge of absorption, by our tests."], "structure": {"cell": {"a": 8.552, "c": 5.214}, "sites": [["Ba", "4c", 0.1731, 0.6731, 0], ["Ti", "2a", 0, 0, 0.4595], ["Si", "4c", 0.3719, 0.8719, 0.483], ["O", "2a", 0, 0, 0.7832], ["O", "2b", 0.5, 0, 0.3673], ["O", "4c", 0.3736, 0.8736, 0.7883], ["O", "8d", 0.0772, 0.2073, 0.3516]], "relaxed_in": "r²SCAN", "starting_structure": "a measured one from the Crystallography Open Database"}, "ground_state": {"method": "r²SCAN", "program": "dft", "energy_above_hull_meV_per_atom": 0, "magnetic_order": "none"}, "notes_on_the_results": {"notes": ["The reference, a non-polar structure from which the polarisation would be measured, couldn't be relaxed, or changed too far as it relaxed."]}, "run_times": {"this_calculation": ["r²SCAN relaxation, 2 runs (26 atoms): 36 s (32 k-points, 2 steps) and 3.7 min (24 k-points, 18 steps) on 4 vCPUs (Intel Xeon).", "r²SCAN single point (26 atoms, 112 k-points): 17 s on 4 vCPUs (AMD EPYC).", "Together these used 18 vCPU-minutes."]}}